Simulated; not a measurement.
{"formula": "Pb2SbBr", "space_group": "R-3m", "property": "electric field gradients and quadrupole couplings", "method": {"name": "r²SCAN+rVV10", "program": "dft", "known_error": "In our tests on 74 crystals, 83 quadrupole couplings of various elements lay typically 10% from the measured ones, and within 25% four times in five, though small ones can be far off."}, "notes": ["The gradients are for atoms at rest. Vzz is the tensor's principal value of largest size. A coupling is the size of eQVzz/h, for the isotope's tabulated quadrupole moment Q (Stone, IAEA, INDC(NDS)-0833, 2021).", "Spin–orbit coupling is left out, which can move the gradients at and beside Pb and Sb. In our tests it moved some heavy elements' by next to nothing, and Bi's in Bi₂Se₃ by over half.", "We haven't compared a gradient at Pb with measurement, so the known error doesn't cover it."], "caution": "Some of these results are doubtful; see the notes after them.", "structure": {"cell": {"a": 4.554, "c": 22.083}, "sites": [["Pb", "6c", 0, 0, 0.2577], ["Sb", "3a", 0, 0, 0], ["Br", "3b", 0, 0, 0.5]], "relaxed_in": "r²SCAN+rVV10", "starting_structure": "a calculated one from the Alexandria database"}, "values": {"sites": {"Pb": {"Vzz_1e21_V_per_m2": 8.22, "asymmetry": 0.0}, "Sb": {"Vzz_1e21_V_per_m2": -4.58, "asymmetry": 0.0, "isotope": "121Sb", "quadrupole_coupling_size_MHz": 60.1, "highest_NQR_line_MHz": 18.0}, "Br": {"Vzz_1e21_V_per_m2": 1.72, "asymmetry": 0.0, "Vzz_axis": "along c", "isotope": "79Br", "quadrupole_coupling_size_MHz": 12.8, "highest_NQR_line_MHz": 6.4}}}, "ground_state": {"method": "r²SCAN+rVV10", "program": "dft", "energy_above_hull_meV_per_atom": 0, "magnetic_order": "none"}, "notes_on_the_results": {"notes": ["By Löwdin's projections, Br's p orbital along the axis of Vzz holds 1.78 electrons, and the two across it 1.80 each on average. These counts move charge from anions to cations, so they compare only between sites with like neighbours, and to about 0.03 electron. In our tests an imbalance of under 0.2 electron followed the gradient poorly.", "At Pb and Sb, a coarser mesh of k-points may change the gradient by up to a quarter, or by 0.04 × 10²¹ V/m² where it is small.", "The remaining notes are on the crystal's structure and ground state.", "The ground state's bands, in r²SCAN+rVV10, touch or overlap only slightly, and that functional can close a real gap.", "Spin–orbit coupling takes the ground state's density of states at the Fermi level from 0.00 to 0.03 per eV per atom."]}, "run_times": {"this_property": ["r²SCAN+rVV10 single point with electric field gradients, 2 runs (4 atoms): 12 s (2,916 k-points) and 33 s (8,000 k-points) on 16 vCPUs (Intel Xeon).", "r²SCAN+rVV10 single point (4 atoms, 1,728 k-points): 33 s on 4 vCPUs (Intel Xeon).", "Together these used 14 vCPU-minutes."]}}